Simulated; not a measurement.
{"formula": "In2Se2S", "space_group": "I4_1md", "property": "point defect", "of": {"defect": "Mg on In's site"}, "method": {"name": "DD-RSH-CAM supercell at one k-point, with the atoms held where r²SCAN+rVV10 left them after a search in PBEsol, and corrected for its size", "program": "VASP 6.6.1, with our DFT code for the band gap and the permittivities, and pydefect 0.10.1 for the correction", "known_error": "Four deep acceptors' levels were 0.4 to 1.2 eV deeper than measured."}, "notes": ["Charges from +1 to −1 were calculated, in a supercell of 50 atoms whose images lie 12.0 Å apart. There, at one mean-value k-point, away from Γ, VASP relaxed ten defect structures with PBEsol, and then, with r²SCAN+rVV10, the best at each charge that the defect held. A relaxation stops, often at its first step in the second functional, once it is predicted to gain under 4 meV more in the first or 8 meV in the second, and that gain is counted. One that runs out of steps may have up to 50 meV left. The size correction (after Kumagai and Oba) uses a static permittivity of 7.1 to 8.3 by axis.", "VASP then ran DD-RSH-CAM on four of the defect's structures and on the perfect cell, with the atoms held. Those are the states that were stable in r²SCAN or might become so, and the hybrid hasn't tested any other charge. The valence-band top is the perfect cell's highest level, moved by r²SCAN's step from its k-point to the true top, and the gap of 3.1 eV is DD-RSH-CAM's by our DFT code. DD-RSH-CAM's share of exact exchange falls from 100% at short range to 20% at long range, which is the inverse of the crystal's electronic permittivity, and is half way between at 0.4 Å.", "This Mg has no valence electron left to give once the defect's charge is −1, so at +1 the further holes are on the host's atoms. Only the nearest neighbours are listed, so longer bonds may be left out.", "The remaining notes are on the crystal's structure and ground state.", "The gap in r²SCAN+rVV10 is typically 20 to 30% too narrow, by our tests."], "caution": "Some of these results are doubtful; see the notes after them.", "structure": {"cell": {"a": 7.421, "c": 11.952}, "sites": [["In", "8b", 0, 0.2388, 0], ["Se", "8b", 0, 0.24, 0.2171], ["S", "4a", 0, 0, 0.6297]], "relaxed_in": "r²SCAN+rVV10", "starting_structure": "a calculated one from the Alexandria database"}, "values": {"host_band_gap_eV": 3.09, "stable_charges": [1, 0, -1], "further_charges_may_be_stable": true, "transition_levels": [{"charges": "+1/0", "above_valence_band_eV": 0.83, "below_conduction_band_eV": 2.26}, {"charges": "0/-1", "above_valence_band_eV": 0.87, "below_conduction_band_eV": 2.22}]}, "ground_state": {"method": "r²SCAN+rVV10", "program": "our DFT code", "energy_above_hull_meV_per_atom": 86, "magnetic_order": "none"}, "notes_on_the_results": {"notes": ["As the Fermi level rises through the gap, the defect's charge goes from +1 to 0, then −1. (+1/0) lies 0.83 eV above the valence-band top and 2.26 eV below the conduction-band bottom. (0/−1) lies 0.87 eV above the valence-band top and 2.22 eV below the conduction-band bottom.", "Counting from the valence-band top, the study from r²SCAN+rVV10's energies, in HSE06's gap of 2.4 eV, has (0/−1) at 0.74 eV. That puts (0/−1) 1.61 eV below HSE06's conduction-band bottom. That study's energy at a charge of 0 isn't plain r²SCAN's, whose self-interaction tends to spread a carrier. The trapped hole's energy is taken from its orbital, as calculated in the same structure without that carrier.", "At a charge of −1, it has 1 S at 2.36 Å and 3 Se at 2.57 to 2.64 Å, where In had 1 S at 2.41 Å and 3 Se at 2.60 to 2.65 Å. At a charge of 0, with one unpaired electron and 90% of the atoms' spin on two Se, it has 1 S at 2.33 Å and 3 Se at 2.54 to 2.66 Å, where In had 1 S at 2.41 Å and 3 Se at 2.60 to 2.65 Å, and lies 0.3 Å off the site. At a charge of +1, it has 1 S at 2.48 Å and 3 Se at 2.52 to 2.63 Å, where In had 1 S at 2.41 Å and 3 Se at 2.60 to 2.65 Å, and lies 0.4 Å off the site, and one In atom has moved 1.7 Å towards the defect's site, and two S have formed a bond of 2.09 Å.", "With self-interaction taken out, the study in r²SCAN traps a hole 0.74 eV from the valence-band top, at a charge of 0. Methods can differ by half an eV or more on such a carrier, even on one structure.", "No starting structure put a second hole into the first one's distortion, so a state with two may lie lower than any here, which would deepen its level or add one.", "The charge 0 is stable by only 0.02 eV, which is within this method's error, so it may not be stable at all."]}, "run_times": {"this_property": ["Our DFT code, r²SCAN DFPT permittivity and Born charges with their ground state (10 atoms, 75 k-points, further k-points of its own for the field's response): 24 s on 16 vCPUs (AMD EPYC).", "Our DFT code, RPA@r²SCAN dielectric matrix at one q-point with its ground state (10 atoms, 4 k-points, 1,373 empty bands, 150 eV screening cutoff): 58 s on 16 vCPUs (Intel Xeon).", "Our DFT code, DD-RSH-CAM single point (10 atoms, 3×3×3 k-mesh): 45 s on 16 vCPUs (Intel Xeon).", "Our DFT code, DD-RSH-CAM's screened stand-in single point with band energies (10 atoms, 3×3×3 k-mesh, bands at 2 k-points): 63 s on 16 vCPUs (AMD EPYC).", "Our DFT code, r²SCAN single point, 2 runs (10 atoms): 5 s (3×3×3 k-mesh) and 13 s (5×5×5 k-mesh) on 4 vCPUs (Intel Xeon).", "Our DFT code, r²SCAN single point with band energies, 4 runs (10 atoms): from 9 s (3×3×3 k-mesh, bands at 8 k-points) to 32 s (3×3×3 k-mesh, bands at 42 k-points) on 4 vCPUs (Intel Xeon), summing to 72 s.", "Our DFT code, HSE06 single point with band energies (10 atoms, 3×3×3 k-mesh, bands at 2 k-points): 61 s on 16 vCPUs (AMD EPYC).", "Our DFT code, r²SCAN DFPT Γ-point phonons, permittivity and Born charges with their ground state (10 atoms, 75 k-points, further k-points of its own for the field's response): 85 s on 4 vCPUs (AMD EPYC 9R45).", "pydefect, finite-size charge corrections, 19 runs: 2 to 4 s each on 4 vCPUs, summing to 49 s.", "Its runs, timed or not, include those on the perfect crystal, and the semilocal search for the defect's structures."]}}